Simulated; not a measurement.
{"film": "amorphous Y₂Si₂O₇", "guest": "Ge", "method": "Plane-wave PAW DFT in our DFT code, at Γ, in fixed periodic cells with one added atom of the guest. Many starts were proposed by a learned potential, and r²SCAN found every structure here, with a cutoff of 330 eV, coarse grids and a held total spin. Energies are single points at those structures, with a free spin and the program's search for lower electronic states, in r²SCAN, r²SCAN+rVV10 and PBEsol at 570 eV, and in HSE06 and DD-PBE0 at 510 eV. (The cutoffs are smooth, and the program's warnings quote their upper ends, 10% higher.) Another method may prefer another site, spin or path than r²SCAN's. DD-PBE0 is PBE0 with 1/ε∞ of exact exchange, here 0.32. A full shell with a wide gap was tested for a magnetic state only in r²SCAN. There is no spin–orbit coupling, and no thermal or zero-point term. A cell's highest filled and lowest empty Kohn–Sham levels are given where they lie at the guest, shifted for its images, which can put them outside the gap.", "cells": "The film is modelled by 5 periodic cells, with no surface, which were chosen from 8 for a low energy and a wide gap. They were quenched from the melt, with springs to keep hot anions from pairing: 5 by the learned potential NEP89, under 1 GPa, at a median of about 9 K/ps. The learned potential PET-MAD-S 1.6 then annealed each briefly and kept whichever of 210 or more local disturbances lowered it, and r²SCAN+rVV10 relaxed it to zero stress. This record uses 2 of them.", "check_against_measurements": "We found no measured energy of solution or charge level to check these against. Ten ions' bonds in silica, two silicate glasses and As₂Se₃ were a mean of 3.7% from those in X-ray absorption, and mostly too long, which missed our mark of 3%. The measured ions have compensating charges nearby, which these lack, and six are in a glass of another composition.", "known_errors": "Cells scatter by a median 0.14 eV, and in 10 trials another seed's first search moved the stablest energy by a mean of 0.15 eV (each about 6% of a typical one), and at worst by 0.65 eV. In cells four times as large, 9 energies at charge +1 moved by a mean of 0.02 eV (about 1%), 16 at +2 by 0.10 eV (2%), and 10 at higher charges by 0.25 eV (5%), and at worst by 0.53 eV. About a tenth of charged sites have a potential that is centred away from the guest, and can be further off. VASP's r²SCAN, at the same structures, differed from 21 energies of solution by a mean of 0.04 eV (1.5%). A search twice as hard found a site over 0.1 eV lower for 16 of 81 charges, and ended that much higher for 3. Real films have rarer and deeper sites, and other defects, than a few small cells do, and their density may differ.", "film_alone": {"atoms_in_a_cell": {"O": 70, "Si": 20, "Y": 20}, "density_g_per_cm3": 4.04, "r²SCAN_permittivity_at_Γ_as_a_median_of_three_cells": {"static": 10.99, "optical": 3.09}, "gap_at_Γ_eV": {"r²SCAN": 4.9, "r²SCAN+rVV10": 4.79, "PBEsol": 4.26, "HSE06": 6.02, "DD-PBE0": 7.46}}, "definitions": "An energy of solution is that of moving one atom from its own crystal (diamond-type Ge, relaxed in each semilocal method on a dense mesh), or from the vacuum, to the lowest site found in a cell. Any electrons go to or from the middle of that method's gap. A real contact sets another Fermi level, and each eV higher adds the charge × 1 eV, so a negative energy needn't mean that the metal dissolves. A charge is the whole cell's, and needn't be the guest's oxidation state. Its images are corrected by Kumagai and Oba's scheme. Charges from 0 to +4 were tried. A learned potential relaxed over 100 starts in a cell, in its voids and its bonds, and at each charge r²SCAN relaxed the lowest few and some others. In cell 1 r²SCAN also started from low sites found there for Fe, Pd and Ga. In cell 2 r²SCAN also started from low sites found there for Ru, Sn and Ag. The guest replaces no atom, so a slow reaction with the film could end lower. A charge has values only if r²SCAN leaves no loose electron, hole or spin in the film in at least half of the cells, though the film's own bonds may take up or give a pair of electrons. A level under 0 or over the gap lies in a band. Two of the film's atoms count as bonded up to 0.33 Å over their covalent radii's sum, unless both are Si, Ge, B or P and they share two or more N, O or C neighbours. A bond is listed as broken or made only if their distance also changes by over 0.5 Å, and a metal's contacts with metals, Si or Ge aren't listed.", "stablest_charge_at_mid-gap": {"r²SCAN": "+2", "r²SCAN+rVV10": "+2", "PBEsol": "+2", "HSE06": "+2", "DD-PBE0": "+2"}, "its_mean_energy_of_solution_eV": {"from_its_crystal": {"r²SCAN": 0.4, "r²SCAN+rVV10": 0.11, "PBEsol": 0.2}, "from_the_free_atom": {"r²SCAN": -3.48, "r²SCAN+rVV10": -3.94, "PBEsol": -3.95, "HSE06": -3.74, "DD-PBE0": -3.99}}, "references'_moments_μB": {"the_free_atom": 2.0}, "mean_charge_levels_over_the_valence_edge_eV": {"r²SCAN": {"+4/+2": 1.22, "+2/+1": 3.42, "+1/0": 3.94}, "r²SCAN+rVV10": {"+4/+2": 1.2, "+2/+1": 3.38, "+1/0": 3.96}, "PBEsol": {"+4/+2": 0.96, "+2/+1": 3.2, "+1/0": 3.4}, "HSE06": {"+4/+2": 2.08, "+2/+1": 4.38, "+1/0": 4.61}, "DD-PBE0": {"+4/+2": 2.93, "+2/+1": 5.2, "+1/0": 5.45}}, "methods_agree_on": {"the_stablest_charge": true, "the_sign_from_its_crystal": true, "the_sign_from_the_free_atom": true}, "by_charge": {"0": {"mean_from_its_crystal_eV": {"r²SCAN": 2.86, "r²SCAN+rVV10": 2.66, "PBEsol": 2.53}, "mean_from_the_free_atom_eV": {"r²SCAN+rVV10": -1.4, "PBEsol": -1.62, "HSE06": -0.76, "DD-PBE0": -0.79}, "r²SCAN_lowest_sites": {"cell 1": {"from_its_crystal_eV": 2.76, "film's_bonds_changed": {"broken": {"Y–O": 1}}, "neighbours_Å": "O 2.00, O 2.02, Y 3.05, Y 3.47", "guest's_Bader_charge_e": 0.16, "cell's_moment_μB": 0, "highest_filled_level": {"over_the_film's_valence_edge_eV": 2.61, "share_on_the_guest": 0.48}}, "cell 2": {"film's_bonds_changed": {"broken": {"Y–O": 3}, "made": {"Y–O": 3}}, "neighbours_Å": "O 2.08, O 2.10, Y 2.93, Y 3.40", "guest's_Bader_charge_e": 0.23, "cell's_moment_μB": 0, "highest_filled_level": {"over_the_film's_valence_edge_eV": 2.72, "share_on_the_guest": 0.51}, "atoms_within_3.6_Å_of_the_guest_xyz": "O -0.03 -2.07 0.21; O 1.56 -0.25 1.39; O -1.27 2.17 -1.32; Si 0.73 -0.10 2.81; O -0.35 0.26 -2.89; Y 2.77 -0.12 -0.96; O 0.37 2.95 0.70; O -2.00 -2.01 -1.44; Si -0.81 -2.95 -0.90; O -0.83 -0.44 3.05; O 2.63 2.01 -0.46; Si -1.06 3.17 -0.05; Y -2.42 0.95 2.19; Si -1.09 1.76 -2.88; Y 1.54 -2.83 1.53"}}}, "+1": {"mean_from_its_crystal_eV": {"r²SCAN": 1.37, "r²SCAN+rVV10": 1.1, "PBEsol": 1.26}, "mean_from_the_free_atom_eV": {"r²SCAN": -2.51, "r²SCAN+rVV10": -2.96, "PBEsol": -2.88, "HSE06": -2.36, "DD-PBE0": -2.52}, "r²SCAN_lowest_sites": {"cell 1": {"from_its_crystal_eV": 1.3, "charge_correction_in_that_eV": 0.11, "film's_bonds_changed": {"broken": {"Y–O": 25, "Si–O": 1}, "made": {"Y–O": 26, "Si–O": 1}}, "neighbours_Å": "O 1.85, O 1.99", "guest's_Bader_charge_e": 0.8, "cell's_moment_μB": 1.0, "guest's_Hirshfeld_moment_μB": 0.44, "highest_filled_level": {"over_the_film's_valence_edge_eV": 3.23, "share_on_the_guest": 0.44}, "atoms_within_3.6_Å_of_the_guest_xyz": "O 1.81 0.15 0.32; O 0.57 -0.51 -1.84; O 0.38 -2.14 1.76; O -0.46 2.10 -1.79; Y -0.03 -2.65 -1.40; Y 2.69 0.76 -1.71; Y -0.70 0.34 -3.32; Si -0.52 -1.57 2.99; O -2.73 0.52 -2.13; O 1.30 1.91 2.69"}, "cell 2": {"from_its_crystal_eV": 1.44, "charge_correction_in_that_eV": 0.15, "film's_bonds_changed": {"broken": {"Y–O": 24, "Si–O": 1}, "made": {"Y–O": 24, "Si–O": 2}}, "neighbours_Å": "O 1.89, O 2.01, Y 3.05", "guest's_Bader_charge_e": 0.81, "cell's_moment_μB": 1.0, "guest's_Hirshfeld_moment_μB": 0.52, "highest_filled_level": {"over_the_film's_valence_edge_eV": 2.29, "share_on_the_guest": 0.52}, "lowest_empty_level": {"over_the_film's_valence_edge_eV": 3.92, "share_on_the_guest": 0.47}, "atoms_within_3.6_Å_of_the_guest_xyz": "O -0.51 -1.60 -0.87; O -0.60 -0.39 1.88; O -2.52 0.34 -1.43; Y 2.93 -0.73 0.39; O 2.30 0.93 1.78; O -1.35 2.49 1.19; Si 0.22 -3.05 -0.63; O -0.88 2.69 -1.52; Si -1.95 -1.23 2.26; O 1.75 -2.73 -0.12; Y 0.49 1.39 2.96; Y -1.30 -0.90 -2.95; O -2.73 -1.75 0.94"}}}, "+2": {"mean_from_its_crystal_eV": {"r²SCAN": 0.4, "r²SCAN+rVV10": 0.11, "PBEsol": 0.2}, "mean_from_the_free_atom_eV": {"r²SCAN": -3.48, "r²SCAN+rVV10": -3.94, "PBEsol": -3.95, "HSE06": -3.74, "DD-PBE0": -3.99}, "r²SCAN_lowest_sites": {"cell 1": {"from_its_crystal_eV": 0.02, "charge_correction_in_that_eV": 0.57, "film's_bonds_changed": {"broken": {"Y–O": 11, "Si–O": 1}, "made": {"Y–O": 7, "Si–O": 1}}, "neighbours_Å": "O 1.84, O 1.95, O 2.03", "guest's_Bader_charge_e": 1.33, "cell's_moment_μB": 0, "highest_filled_level": {"over_the_film's_valence_edge_eV": 0.45, "share_on_the_guest": 0.35}}, "cell 2": {"from_its_crystal_eV": 0.77, "charge_correction_in_that_eV": 0.64, "film's_bonds_changed": {"broken": {"Y–O": 24, "Si–O": 1}, "made": {"Y–O": 25, "Si–O": 2}}, "neighbours_Å": "O 1.94, O 1.95, O 2.02, Y 3.67", "guest's_Bader_charge_e": 1.37, "cell's_moment_μB": 0, "highest_filled_level": {"over_the_film's_valence_edge_eV": -0.37, "share_on_the_guest": 0.42}, "atoms_within_3.6_Å_of_the_guest_xyz": "O -1.74 0.07 -0.85; O 0.02 -1.77 -0.81; O -0.18 -0.57 1.93; O -0.82 2.18 1.23; O -0.33 2.47 -1.43; Si -1.44 -1.48 2.40; O -2.24 -2.01 1.10; Y -0.66 -1.23 -2.94; Si -0.73 3.18 -0.02; Si -3.29 0.37 -0.37; Si 0.75 -3.21 -0.51; O 2.78 0.65 1.80; Y 1.03 1.13 3.06"}}}, "+3": {"mean_from_its_crystal_eV": {"r²SCAN": 2.01, "r²SCAN+rVV10": 1.68, "PBEsol": 1.83}, "mean_from_the_free_atom_eV": {"r²SCAN": -1.86, "r²SCAN+rVV10": -2.38, "PBEsol": -2.32, "HSE06": -2.33, "DD-PBE0": -2.69}, "r²SCAN_lowest_sites": {"cell 1": {"from_its_crystal_eV": 1.28, "charge_correction_in_that_eV": 1.18, "film's_bonds_changed": {"broken": {"Y–O": 9, "Si–O": 1}, "made": {"Y–O": 5, "Si–O": 1}}, "neighbours_Å": "O 1.81, O 1.92, O 2.01, O 2.20, O 2.25", "guest's_Bader_charge_e": 1.83, "cell's_moment_μB": 1.0, "guest's_Hirshfeld_moment_μB": 0.41, "highest_filled_level": {"over_the_film's_valence_edge_eV": 0.99, "share_on_the_guest": 0.38}, "lowest_empty_level": {"over_the_film's_valence_edge_eV": 2.41, "share_on_the_guest": 0.38}, "atoms_within_3.6_Å_of_the_guest_xyz": "O 1.75 0.35 -0.25; O -0.44 -0.76 1.70; O -0.15 1.98 0.25; O -0.23 0.52 -2.13; O 0.98 -1.98 -0.42; Si -1.64 2.62 0.01; O -2.76 1.59 0.53; Y 2.19 -0.58 -2.38; Y 2.09 2.54 -0.58; Y -1.43 -2.94 0.93; Y 3.03 -1.41 0.74; Si -1.03 1.79 -2.75; Si 0.53 -3.06 -1.55; O 2.60 0.18 2.31; Y -2.54 0.44 2.40"}, "cell 2": {"from_its_crystal_eV": 2.75, "charge_correction_in_that_eV": 1.36, "film's_bonds_changed": {"broken": {"Y–O": 24, "Si–O": 1}, "made": {"Y–O": 25, "Si–O": 2}}, "neighbours_Å": "O 1.83, O 1.88, O 1.95, O 2.04", "guest's_Bader_charge_e": 1.91, "cell's_moment_μB": 1.0, "guest's_Hirshfeld_moment_μB": 0.5, "highest_filled_level": {"over_the_film's_valence_edge_eV": -0.39, "share_on_the_guest": 0.43}, "lowest_empty_level": {"over_the_film's_valence_edge_eV": 1.29, "share_on_the_guest": 0.45}, "atoms_within_3.6_Å_of_the_guest_xyz": "O -1.55 -0.08 -0.98; O 0.07 -0.64 1.77; O 0.44 -1.69 -0.88; O -0.46 1.79 0.85; O -0.04 2.29 -1.69; Si -1.17 -1.61 2.26; Si -0.42 3.00 -0.28; O -1.97 -2.12 0.96; Si -3.11 0.25 -0.50; Y -0.31 -1.35 -3.07; O 3.01 0.48 1.50; Si 1.03 -3.23 -0.63; O -3.18 1.14 0.85; Y 1.48 0.94 3.06"}}}, "+4": {"mean_from_its_crystal_eV": {"r²SCAN": 2.86, "r²SCAN+rVV10": 2.5, "PBEsol": 2.55}, "mean_from_the_free_atom_eV": {"r²SCAN": -1.02, "r²SCAN+rVV10": -1.56, "PBEsol": -1.6, "HSE06": -1.89, "DD-PBE0": -2.4}, "r²SCAN_lowest_sites": {"cell 1": {"from_its_crystal_eV": 1.52, "charge_correction_in_that_eV": 2.13, "film's_bonds_changed": {"broken": {"Y–O": 10, "Si–O": 1}, "made": {"Y–O": 5, "Si–O": 1}}, "neighbours_Å": "O 1.75, O 1.76, O 1.87, O 1.91, O 2.12", "guest's_Bader_charge_e": 2.48, "cell's_moment_μB": 0, "atoms_within_3.6_Å_of_the_guest_xyz": "O -0.87 -0.79 1.29; O 1.72 0.32 -0.20; O -0.59 0.31 -1.74; O -0.26 1.86 0.35; O 0.84 -1.90 -0.41; Si -1.76 2.51 0.18; Y 2.18 -0.73 -2.27; Si -1.23 1.66 -2.51; Y 2.05 2.52 -0.47; O -2.88 1.47 0.67; Y 2.93 -1.53 0.87; O 2.44 0.09 2.40; Si 0.41 -3.11 -1.44"}, "cell 2": {"from_its_crystal_eV": 4.2, "charge_correction_in_that_eV": 2.27, "film's_bonds_changed": {"broken": {"Si–O": 1, "Y–O": 23}, "made": {"Y–O": 23, "Si–O": 2}}, "neighbours_Å": "O 1.79, O 1.80, O 1.88, O 1.90, O 2.01", "guest's_Bader_charge_e": 2.51, "cell's_moment_μB": 0, "lowest_empty_level": {"over_the_film's_valence_edge_eV": 2.5, "share_on_the_guest": 0.29}}}}}, "doubts": ["Some of these results are doubtful; see the notes after them."], "notes_on_the_results": {"doubts": ["At charge +1 in cell 2, the film ends 0.54 eV lower in r²SCAN once the guest is taken out again, and that gain isn't counted.", "At charge +2 in cell 2, the film ends 0.54 eV lower in r²SCAN once the guest is taken out again, and that gain isn't counted.", "At charge +3 in cell 2, the film ends 0.54 eV lower in r²SCAN once the guest is taken out again, and that gain isn't counted.", "At charge +4 in cell 2, the film ends 0.54 eV lower in r²SCAN once the guest is taken out again, and that gain isn't counted."]}, "run_times": ["the guest's starting places, by geometry alone, 2 runs: 10 to 12 s each on 4 vCPUs (AMD EPYC 9755).", "relaxations with a learned potential, and not DFT, 20 runs (111 atoms): 4 to 33 s each on one shared H100.", "relaxations at each charge, in r²SCAN at the searches' cutoff, in our DFT code, 2 runs (111 atoms): 120 to 155 s each on one H100.", "relaxations at each charge, in r²SCAN at the searches' cutoff, in our DFT code, 12 runs (111 atoms): 165 to 1,410 s each on 4 vCPUs (AMD EPYC 9755).", "relaxations of the film with the guest taken out, in r²SCAN at the searches' cutoff, in our DFT code, 6 runs (110 atoms): 147 to 519 s each on 4 vCPUs (AMD EPYC 9755).", "single points in r²SCAN, with the search for lower states, in our DFT code, 6 runs (110 atoms): 73 to 334 s each on 8 vCPUs (AMD EPYC 9755).", "single points in r²SCAN, then r²SCAN+rVV10, then PBEsol, with the search for lower states, in our DFT code, 12 runs (110 to 111 atoms): 121 to 720 s each on 8 vCPUs (AMD EPYC 9755, Intel Xeon).", "single points in HSE06, then DD-PBE0, with the search for lower states, in our DFT code, 2 runs (110 atoms): 15 to 20 s each on one H200.", "single points in HSE06, then DD-PBE0, with the search for lower states, in our DFT code, 10 runs (111 atoms): 16 to 38 s each on one H100.", "the free atom in r²SCAN, in our DFT code (1 atoms): 193 s on 8 vCPUs (AMD EPYC).", "the free atom in r²SCAN+rVV10, in our DFT code (1 atoms): 156 s on 8 vCPUs (AMD EPYC).", "the free atom in PBEsol, in our DFT code (1 atoms): 48 s on 8 vCPUs (AMD EPYC).", "the free atom in HSE06, in our DFT code (1 atoms): 116 s on 8 vCPUs (AMD EPYC).", "the free atom in DD-PBE0, in our DFT code (1 atoms): 157 s on 8 vCPUs (AMD EPYC 9755).", "the guest's own crystal, relaxed in r²SCAN, in our DFT code (2 atoms): 9 s on 8 vCPUs (AMD EPYC).", "the guest's own crystal, relaxed in r²SCAN+rVV10, in our DFT code (2 atoms): 16 s on 8 vCPUs (AMD EPYC).", "the guest's own crystal, relaxed in PBEsol, in our DFT code (2 atoms): 8 s on 8 vCPUs (AMD EPYC)."]}